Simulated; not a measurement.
{"formula": "Cu2IrO5", "space_group": "C2/c", "property": "surface energy and work function", "of": {"face": "(1 3 2)", "termination": "Cu0.5O (out of Cu2IrO5), with Cu1.5IrO4 (out of Cu2IrO5) at 1.38 Å and Cu2IrO5 at 2.83 Å beneath it as cut"}, "method": {"name": "r²SCAN on a slab", "program": "dft", "known_error": "In our r²SCAN tests on four faces of Fe and Ni, work functions were 0.25 to 1.0 eV too low, and Fe's mean surface energy matched measurement; other magnets' are untested."}, "notes": ["The slab was started in the crystal's magnetic order, and no other was tried at the face.", "The surface stress is rough: in our test on one face of a metal, it went from 0.8 to 1.9 N/m with the mesh and the thickness.", "The moments are sizes, for each element's outermost atoms, however deep those lie. Each is within a sphere whose radius is about 0.4 of its atom's shortest bond, so a change in that bond at the face changes the value by that alone.", "The cut isn't flat, but goes round some atoms.", "The cut breaks 19.7 Cu–O (1.87 to 2.36 Å) and 3.6 Ir–O (1.97 to 2.02 Å) bonds per nm², for the two new faces together.", "The slab is bare and stoichiometric. A learned potential (PET-OMat) chose its cut and starting positions, from which r²SCAN relaxed it, with its middle held. A reconstruction may have been missed, and no other thickness was tried.", "The values leave out spin–orbit coupling.", "The remaining notes are on the crystal's structure and ground state.", "r²SCAN binds monovalent Cu in oxides too weakly against divalent Cu and the metal, by about 0.1 eV for each Cu atom in our test against measurement. So it makes Cu₂O unstable against CuO and Cu, though the real one is stable.", "Without a U, r²SCAN can turn an insulating oxide or halide with moments into a metal.", "r²SCAN can give a metal moments that are too large, or that the real one lacks, and can choose the wrong order."], "caution": "The crystal's structure or ground state is in some doubt; see the notes after the results.", "values": {"surface_energy_J_per_m2": 1.27, "work_function_eV": 5.94, "tensile_surface_stress_averaged_over_directions_N_per_m": 0.1, "outer_atoms_move_out_from_slab_middle_A": {"Cu": -0.19, "O": -0.1}, "moment_within_spheres_of_topmost_atoms_μB": {"Cu": 0.02}, "their_moment_within_spheres_in_the_crystal_μB": {"Cu": 0.51}}, "structure": {"cell": {"a": 9.669, "b": 5.281, "c": 6.977, "beta": 111.84}, "sites": [["Cu", "8f", 0.1281, 0.4767, 0.2183], ["Ir", "4a", 0, 0, 0], ["O", "4e", 0, 0.8306, 0.25], ["O", "8f", 0.0781, 0.3366, 0.4507], ["O", "8f", 0.1899, 0.1389, 0.1454]], "relaxed_in": "r²SCAN", "starting_structure": "a calculated one from the Alexandria database", "slab": {"atoms": 128, "thickness_A": 11.8, "surface_cell": {"a": 10.25, "b": 10.92, "gamma": 87.9}}}, "ground_state": {"method": "r²SCAN", "program": "dft", "energy_above_hull_meV_per_atom": 70, "magnetic_order": "antiferromagnetic"}, "notes_on_the_results": {"notes": ["The remaining notes are on the crystal's structure and ground state.", "In its magnetic order, a distortion strains the crystal by up to 1.0% and shifts atoms by up to 0.05 Å, which is averaged out in the structure that is given."]}, "run_times": {"this_property": ["The learned potential PET-OMat, first guess at the structure, which DFT may not use (32 atoms): 8 s on 4 vCPUs (Intel Xeon).", "The learned potential PET-OMat, screening and relaxations of candidate slabs, 6 runs: from 10 s (at most 96 atoms) to 10 min (at most 96 atoms, 8 faces) on 16 vCPUs, summing to 28 min.", "r²SCAN relaxation in a fixed cell, 4 runs (spin-polarised, cell with vacuum): from 7.0 min (96 atoms, 24 k-points, 6 steps) to 33 min (128 atoms, 16 k-points, 12 steps) on 16 vCPUs (AMD EPYC), summing to 70 min.", "r²SCAN single point, 6 runs (spin-polarised): from 2.4 min (32 atoms, 660 k-points) to 18 min (128 atoms, 30 k-points, cell with vacuum) on 16 vCPUs (AMD EPYC), summing to 63 min.", "r²SCAN single point (32 atoms, 720 k-points, spin-polarised): 9 s on one H100 GPU.", "Together these used 43 vCPU-hours and 9 s of an H100.", "These runs were for 4 cuts of its faces together."]}}